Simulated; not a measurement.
{"fragment": "CH3CH2OH", "formula": "C2H6O", "covered_by": "CH2CHCH2*, 3 in the cell, or 2.9 a nm²", "face": "Ir(111)", "about": "Part of a network of reactions for the thermal atomic layer deposition of Ir on itself. The slab was cut from the crystal at rev-vdW-DF2's lattice (a = 3.859 Å), and is 11.1 Å thick, with its lowest 67% of atoms held. In rev-vdW-DF2's tests of this slab with Cl, CO and an adatom, a finer k-mesh than the energies' moved an energy of adsorption by up to 0.02 eV (1.0%), a wider cell (where the site was the same) by 0.05 eV (2.3%), and more held layers by 0.06 eV (2.9%), where the percentages are of those energies' mean size.", "method": "Plane-wave PAW DFT in our DFT code. rev-vdW-DF2 made the structures and vibrations, from starts that learned potentials proposed, and r²SCAN+rVV10, optB88-vdW and RPBE are single points on those structures. optB88-vdW is close kin to rev-vdW-DF2, so their agreement shows little. RPBE has no dispersion, so it binds large fragments too weakly, to the slab and to each other. A star marks what is adsorbed. Energies are electronic, with no zero-point energy unless they say so. PET-MAD ran with D3 dispersion. The slab is Ir96, with its lowest 64 atoms held, in a cell of 1.03 nm² by 30 Å, with a dipole correction. Its k-mesh is 2×2 shifted for structures and 3×3 shifted for energies, which are extrapolated from a Gaussian smearing of 0.2 eV. Each energy had a search for lower electronic states. rev-vdW-DF2's also tested for a magnet, and the other methods have spin only where it found one. In a bond or a structure the slab's atoms are marked (s) and the layer's (l), and z is from the slab's highest atom under the layer alone. Atoms count as bonded within 1.22 times the sum of their covalent radii plus 0.1 Å, and hollows of different stacking aren't told apart. Wavenumbers are with the slab held still, so by the reduced mass the stretch of a bond to one of its atoms is too low, by up to about half where that atom is much the lighter. The layer is held still too, so the stretch of a heavy atom's bond to one of its light atoms can be several times too low. The layer's copies are spectators, and whatever the equation names is added to them. Every structure has that same count, which stay whole on the slab but are arranged anew, and its energy is taken against the layer alone, as its own search arranged it, which needn't be the lowest way. What is added can squeeze the spectators into the rest of a small cell, which can cost more than on a wide face at this coverage. Only a metal atom that is added, bare or in a complex, may bond to spectators, and not if one of its ligands is their like. Any other bond to one counts as another species, and so as another step. Whether such a layer would form, or last at a process's temperature, isn't tested here.", "the_layer_alone_in_rev-vdW-DF2": {"copies_by_their_bonds": {"C to 1 Ir (×3)": 3}}, "known_errors": ["Against 9 binding energies of H, O and small molecules on Ru, Rh and Ir, derived from measurements, the mean absolute error was 0.33 eV (29% of the mean size) in rev-vdW-DF2, 0.49 (43%) in r²SCAN+rVV10, 0.33 (29%) in optB88-vdW and 0.29 (25%) in RPBE. In rev-vdW-DF2, all of them were too strong. RPBE's error is mostly that of NH₃ and two alkanes, which it binds too weakly or not at all. In rev-vdW-DF2, 7 differences between them of over 0.2 eV (0.61 on average) were 25% off, and 100% had the right sign. So rev-vdW-DF2 missed our pass mark (0.2 eV and 25%, with differences under 50% off and 85% right in sign). Trends between faces are barely tested. No measured case had a halogen, a precursor or a large ligand, or was on Mo or a compound.", "That check is of clean faces. Among spectators only two values were checked, water's binding among O on Ru and CO's barrier to burning among O on Rh (with 0.44 of a layer, against the measured 0.5), and the mean absolute error was 0.18 eV (20% of the mean size) in rev-vdW-DF2, 0.33 (37%) in r²SCAN+rVV10, 0.18 (21%) in optB88-vdW and 0.27 (30%) in RPBE. These are too few for a pass.", "A lower arrangement may exist. A fragment that is no step's reactant has seldom had such a start.", "Of 161 random states and tops on covered faces, a search twice as long from another seed found one lower by over 0.1 eV for 29 (18%), by 1.12 eV at most, and only a higher one for 25. It found one for 1 of the 2 that had none.", "In 14 random cases with no spin in the narrower cells, VASP's r²SCAN+rVV10 gave the saddles' heights over their two ends within 0.008 eV of this program's on average (1.0% of their mean size), and 0.04 eV at worst."], "search": "The learned potential PET-MAD relaxed 72 starts, and then 48 changes to the lowest. Another learned potential relaxed the lowest again. DFT relaxed 5 of the proposed structures.", "reaction": "CH3CH2OH(g) → CH3CH2OH*", "its_energy_eV": {"covered": {"rev-vdW-DF2": -0.57, "r²SCAN+rVV10": -0.66, "optB88-vdW": -0.63, "RPBE": 0.37, "range": "1.03 eV, 185% of their mean size (0.09 eV without RPBE)", "signs": "differ, but only by RPBE's"}, "clean": {"rev-vdW-DF2": -0.79, "r²SCAN+rVV10": -1.0, "optB88-vdW": -0.83, "RPBE": 0.04}}, "rise_from_the_clean_face_eV": {"rev-vdW-DF2": 0.21, "r²SCAN+rVV10": 0.34, "optB88-vdW": 0.19, "RPBE": 0.33, "range": "0.15 eV, 56% of their mean size (0.15 eV without RPBE)", "signs": "agree"}, "in_rev-vdW-DF2": {"bonded": "no bond to the slab", "bonded_on_the_clean_face": "O to 1 Ir", "bonds_to_the_slab_Å": "none, and the nearest contact is 2.60 Å", "own_bonds_Å": {"C1–H2": 1.1, "C1–H3": 1.1, "C1–H4": 1.1, "C1–C5": 1.52, "C5–H6": 1.1, "C5–H7": 1.11, "C5–O8": 1.43, "O8–H9": 0.99}, "bader_charge_e": -0.06, "bader_charges_e": {"C1": 0.01, "H2": -0.01, "H3": 0.0, "H4": -0.01, "C5": 0.51, "H6": 0.0, "H7": -0.01, "O8": -1.07, "H9": 0.51}, "work_function_eV": {"the_layer_alone": 4.14, "with_it": 4.45}, "wavenumbers_cm-1": "38 63 67 80 110 139 290 377 415 778 865 1024 1056 1081 1243 1333 1343 1351 1427 1430 1447 2838 2916 2956 2987 3005 3328", "to_the_nearest_spectators_Å": ["H4–H(l) 2.27", "O8–H(l) 2.51", "H4–H(l) 2.55"], "structure_Å": "C1 0.00 0.00 3.77; H2 0.98 -0.21 4.24; H3 -0.59 0.62 4.47; H4 0.18 0.58 2.85; C5 -0.74 -1.29 3.45; H6 -0.85 -1.91 4.35; H7 -0.16 -1.88 2.70; O8 -2.06 -1.04 2.96; H9 -1.98 -0.82 2.00; H(l) -0.74 2.54 2.17; H(l) -4.47 -0.94 2.25; H(l) 2.45 1.68 2.50"}, "notes": ["CH3CH2OH* is bound differently on the clean face (O to 1 Ir), so the two faces' values are of unlike states."], "run_times": ["a search for a fragment's layers with the learned potential PET-MAD (152 atoms): 3,305 s on 16 vCPUs (AMD EPYC).", "anneals by molecular dynamics, and relaxations with a learned potential, and not DFT (120 atoms): 92 s on one shared H100.", "relaxations with a learned potential, and not DFT, 2 runs (120 to 129 atoms): 1 to 2 s each on one shared H100.", "rev-vdW-DF2 relaxation of a slab in our DFT code, 10 runs (120 to 129 atoms): 122 to 363 s each on 16 vCPUs (AMD EPYC, Intel Xeon).", "rev-vdW-DF2 single point on a slab in our DFT code, with a search for lower electronic states, 4 runs (120 to 129 atoms): 51 to 1,136 s each on 16 vCPUs (AMD EPYC).", "a search for a fragment's poses with the learned potential PET-MAD (105 atoms): 680 s on 16 vCPUs (AMD EPYC).", "a search for a fragment's poses among spectators with the learned potential PET-MAD (129 atoms): 581 s on 16 vCPUs (Intel Xeon).", "r²SCAN+rVV10 single point on a slab in our DFT code, with a search for lower electronic states, 2 runs (120 to 129 atoms): 239 to 604 s each on 16 vCPUs (AMD EPYC, Intel Xeon).", "optB88-vdW single point on a slab in our DFT code, with a search for lower electronic states, 2 runs (120 to 129 atoms): 108 to 182 s each on 16 vCPUs (AMD EPYC, Intel Xeon).", "RPBE single point on a slab in our DFT code, with a search for lower electronic states, 2 runs (120 to 129 atoms): 60 to 125 s each on 16 vCPUs (AMD EPYC).", "rev-vdW-DF2 force constants of an adsorbate by finite differences in our DFT code, 2 runs (129 atoms): 1,911 to 2,192 s each on 16 vCPUs (Intel Xeon)."]}